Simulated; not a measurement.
{"formula": "AgAuHF6", "space_group": "P1", "property": "band gap", "method": {"name": "HSE06, without phonons or spin–orbit coupling, but for the values that name the coupling", "program": "dft", "known_error": "We have no test on such magnets, and in our tests on 44 magnetic insulators of 3d metals HSE06 missed the measured gap by 0.7 eV on average."}, "notes": ["Whether the gap is direct is judged in the zone of the magnetic cell, which is twice as large as the crystal's primitive cell and folds its bands.", "That is with the moments along c, and is only an estimate, since a magnet's band edges may be other states in the two methods.", "The remaining notes are on the crystal's structure and ground state.", "r²SCAN can choose the wrong magnetic order, or give one to a crystal that really has none."], "structure": {"cell": {"a": 4.77, "b": 4.752, "c": 5.865, "alpha": 107.53, "beta": 97.26, "gamma": 92.25}, "sites": [["Ag", "1a", 0, 0, 0], ["Au", "1a", 0.5273, 0.685, 0.3409], ["H", "1a", 0.4696, 0.1791, 0.8259], ["F", "1a", 0.2951, 0.6951, 0.0422], ["F", "1a", 0.2633, 0.3778, 0.3556], ["F", "1a", 0.275, 0.0807, 0.743], ["F", "1a", 0.7228, 0.2953, 0.9441], ["F", "1a", 0.7975, 0.9891, 0.316], ["F", "1a", 0.7531, 0.6682, 0.6301]], "relaxed_in": "r²SCAN", "starting_structure": "a calculated one from the Alexandria database"}, "values": {"band_gap_eV": 2.6, "gap_type": "indirect", "least_direct_gap_eV": 2.7, "band_gap_with_spin_orbit_eV": 2.53, "sizes_of_the_largest_moments_within_atomic_spheres_μB": {"Ag": 0.62, "F": 0.11}}, "ground_state": {"method": "r²SCAN", "program": "dft", "energy_above_hull_meV_per_atom": 35, "band_gap_eV": 0.89, "band_gap_with_spin_orbit_eV": 0.82, "magnetic_order": "antiferromagnetic"}, "notes_on_the_results": {"notes": ["The gap with spin–orbit coupling is HSE06's, less the 0.07 eV that the coupling takes from the gap in r²SCAN on this structure."]}, "run_times": {"this_property": ["HSE06 single point with band energies (18 atoms, 32 k-points, bands at 9 k-points, spin-polarised): 2.2 min on 16 vCPUs (Intel Xeon)."]}}